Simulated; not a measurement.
{"formula": "PaC", "space_group": "Fm-3m", "property": "orbital make-up of the electronic states", "method": {"name": "r²SCAN, with Löwdin's projections of the states", "program": "our DFT code", "known_error": "In our tests on 61 crystals, our DFT code and VASP agreed within 0.05 eV on a centre and 1 point on a share nine times in ten, but another choice of orbitals often changes a share by 10 to 60% of itself, and typically moves a centre by 0.1 eV, or by 0.3 for an early metal's d and 0.7 for a metal's p."}, "notes": ["Our DFT code projects the states on free atoms' orbitals, made orthogonal by Löwdin's method, and our own script averages over energy, so counts and shares are approximate.", "A shell's centre is the mean energy of the middle 80% of its filled states, over all its element's atoms, and its marks are the means around their 10% and 90% points. Its count includes its share of the bonds, so a formally empty shell has one too.", "Energies are from the Fermi level, and states are counted down to −12 eV, or −17 for Pa 6d and C 2p. A shell may have gaps between its marks, so its centre is a mean and needn't be a level. Weight in a distant band can pull a mark far out, and the centre too.", "In reality the 5f states of Pa are much changed by spin–orbit coupling and by correlation, which are left out, so their figures are only a rough guide.", "Densities of states are of both spins, and are converged to about 5%, except beside narrow peaks and in dips. Those at the Fermi level are averaged over about 0.1 eV, so beside a steep edge they take in its tail.", "The rest of the states lies in shells that aren't named, such as most elements' outer s, or in no orbital, as between the atoms. Most metals' empty p shells aren't projected on, so their neighbours' counts and shares take in part of that weight.", "The d shell of Pa is wide enough to take in part of the neighbours' states, so its weight in the filled states and at the Fermi level can be too high.", "The remaining notes are on the crystal's structure and ground state.", "Few compounds of Pa have been made, so a missing competing phase is likelier than usual.", "DFT can miss strong correlation in the 5f bands of protactinium, so the real states at the Fermi level may be quite different."], "values": {"filled_shells": {"Pa 6d": {"electrons_per_atom": 2.7, "centre_eV": null, "lower_mark_eV": null, "upper_mark_eV": -0.6}, "Pa 5f": {"electrons_per_atom": 1.4, "centre_eV": -1.45, "lower_mark_eV": -4.7, "upper_mark_eV": -0.1}, "C 2p": {"electrons_per_atom": 2.9, "centre_eV": -2.23, "lower_mark_eV": -3.7, "upper_mark_eV": -0.8}}, "states_at_the_fermi_level_per_eV_per_atom": 0.77, "mean_states_per_eV_per_atom_in_ranges_from_the_fermi_level": {"−1.5 to 0 eV": 0.75, "−0.3 to 0 eV": 0.89, "0 to 0.3 eV": 0.71, "0 to 1.5 eV": 1.66}, "shares_at_the_fermi_level_percent": {"Pa 5f": 57, "Pa 6d": 25, "C 2p": 15, "the rest": 3}, "states_at_the_fermi_level_per_eV_per_atom_of_its_element": {"Pa 6d": 0.38, "Pa 5f": 0.88, "C 2p": 0.23}}, "structure": {"cell": {"a": 5.086}, "sites": [["Pa", "4a", 0, 0, 0], ["C", "4b", 0.5, 0.5, 0.5]], "relaxed_in": "r²SCAN", "starting_structure": "a calculated one from the Materials Project"}, "ground_state": {"method": "r²SCAN", "program": "our DFT code", "energy_above_hull_meV_per_atom": 0, "magnetic_order": "none"}, "notes_on_the_results": {"notes": ["Part of Pa 6d lies far down, among the s bands, which pull its lower mark down to −9.5 eV, and can pull its centre too, which comes out at −3.05 eV, so neither is given as a value.", "Within 1.5 eV of the Fermi level the density of states, per eV and atom and averaged over about 0.1 eV, is highest (4.24) at +1.20 eV. Within 1.5 eV of the Fermi level it is lowest (0.64) at −0.65 eV."]}, "run_times": {"this_property": ["Our DFT code, r²SCAN single point with density of states (2 atoms, 12×12×12 k-mesh, 22×22×22 k-mesh for the density of states): 5 s on 4 vCPUs (AMD EPYC)."]}}